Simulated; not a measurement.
{"material": "amorphous Ge₃₄Te₅₀Se₁₆", "family": "selector and phase-change alloys", "design": {"base": "Te", "second": "Se", "second_percent": 16, "third": "Ge", "third_percent": 34, "fourth": null, "fourth_percent": 0}, "nominal_atomic_percent": {"Ge": 34.0, "Se": 16.0, "Te": 50.0}, "method": "A learned potential (a NEP) cooled 6 melts of about 100 atoms (starting temperature 1200 K) at 0.7 K/ps, under 0.3 GPa, and another, PET-MAD, annealed them. r²SCAN+rVV10 then relaxed each glass's atoms and volume at 0 K. The melts were cooled under a load, which was chosen to bring six trial glasses near their measured densities. So fast a quench leaves more disorder than a real glass has, and the composition may really crystallise or unmix. The cells were relaxed in r²SCAN+rVV10 at one k-point, without spin, first by VASP and then more tightly by our DFT code, which moved a cell's atoms by up to 0.67 Å. The density, the neighbours, the spectrum and HSE06's levels are our DFT code's, of the cells as it left them. The moduli, the formation energy and any dielectric constant are VASP's, of the cells as VASP had left them. A cell counts as relaxed if no force is over 0.15 eV/Å. A learned potential proposes how the ions follow a strain or a field, and directions in which it slides are pinned. That can leave one cell's modulus a fifth too high. The moduli are Voigt's averages, an upper bound. Neighbours are counted within 0.4 Å of the sum of their covalent radii but not across four-membered rings, and their means are over the atoms. The mean bond length averages each kind of bond's median. The formation energy is from the elements' crystals and molecules, whose runs had their own cutoff and k-meshes, with no correction. The electrons' responses are plain r²SCAN's. The spectrum is our DFT code's, of independent electrons on a 2×2×2 mesh, with the empty bands raised by HSE06's shift. Tauc's line is fitted where α is 100,000 to 400,000 per cm. The index is at 1550 nm, from that spectrum alone. The index leaves out the defects' absorption, below the Tauc gap or under 0.25 eV in r²SCAN. From that cut up to the foot of the range of Tauc's fit, or to 0.2 eV above the cut if that is higher, ε₂ is capped by a curve of Tauc's form, (1 − cut/E)², which is scaled to meet the spectrum there, so that ε₂ falls to zero with no step. That shape is a choice. The index's standard error holds the cut and the cap still. A nearly gapless cell's index can be a fifth from the others'. The gap between a cell's HSE06 levels is left out where its gap at Γ in r²SCAN+rVV10 is under 0.25 eV, as such a cell may have a lower state with spin. In plain r²SCAN the mean gap of the cells whose HSE06 gaps are given is 0.54 eV at Γ, but 0.43 eV on the spectrum's mesh, so a gap at Γ can overstate a cell's band gap.", "check_against_measurements": {"summary": "Against measurements on chalcogenide films and glasses, this method's mean error, and its root-mean-square error in a change, were: density 3% low and 4% (32 cases, and 1 with no value); Young's modulus 14% low and 20% (32 cases); index 7% high and 11% (18 cases); dielectric constant κ 4% high and 24% (8 cases, and 2 with no value); Tauc gap 22% low and 29% (27 cases). Over amorphous materials of all sorts, they were 1% high and 2% for 50 bond lengths, and 1% high and 13% for 53 coordination numbers. Between like materials the Tauc gap did no better than predicting no change. There were too few cases to judge dielectric constant κ. No formation energy or thermal conductivity was compared. The check didn't have the cap on the spectrum, or our DFT code's relaxation, spectra and levels, so the errors with those are untested.", "properties": {"density": {"bar": "met", "least_change_taken_as_resolved": "10%"}, "Young's modulus": {"bar": "missed, with an error in a change of 20%, against a bar of 13% and 44% for predicting no change", "least_change_taken_as_resolved": "22%"}, "refractive index": {"bar": "missed, with an error in a change of 11%, against a bar of 3.5% and 22% for predicting no change", "least_change_taken_as_resolved": "13%"}, "mean bond length": {"bar": "missed, with an error in a change of 2.7% among films, against a bar of 2% and 22% for predicting no change", "least_change_taken_as_resolved": "4%"}, "mean coordination number": {"bar": "missed, with an error in a change of 13% (15% among films), against a bar of 10% and 69% for predicting no change", "least_change_taken_as_resolved": "17%"}}, "failed": {"Tauc gap, between like materials": "an error in a change of 29%, against a bar of 9% and 24% for predicting no change"}}, "density_g_per_cm3": {"mean": 5.156, "standard_error": 0.025, "cells": 6}, "youngs_modulus_gpa": null, "refractive_index": {"mean": 3.856, "standard_error": 0.064, "cells": 6}, "static_dielectric_constant": {"mean": 19.72, "standard_error": 1.51, "cells": 3}, "tauc_gap_ev": {"mean": 0.701, "standard_error": 0.035, "cells": 6}, "mean_coordination": {"mean": 2.697, "standard_error": 0.008, "cells": 6}, "mean_bond_length_angstrom": {"mean": 2.598, "standard_error": 0.006, "cells": 6}, "formation_energy_ev_per_atom": {"mean": 0.001, "standard_error": 0.003, "cells": 6}, "reuss_lower_bound_on_youngs_modulus_gpa": null, "neighbours": {"Ge": {"Ge": {"number": 0.284, "median_distance_angstrom": 2.518}, "Se": {"number": 0.946, "median_distance_angstrom": 2.401}, "Te": {"number": 2.446, "median_distance_angstrom": 2.643}}, "Se": {"Ge": {"number": 2.01, "median_distance_angstrom": 2.401}, "Te": {"number": 0.031, "median_distance_angstrom": 2.607}}, "Te": {"Ge": {"number": 1.663, "median_distance_angstrom": 2.643}, "Te": {"number": 0.567, "median_distance_angstrom": 2.805}}}, "spectrum": {"note": "Near and below the gap it includes the defect states that so fast a quench leaves. There one cell's transition can dominate, and so coarse a mesh can exaggerate it.", "photon_energy_ev": [0.2, 0.7, 1.2, 1.7, 2.2, 2.7, 3.2, 3.7], "epsilon_2": [0.0, 1.472, 5.058, 8.567, 11.184, 11.396, 11.175, 11.263]}, "each_cells_hse06_gap_between_levels_at_gamma_ev": [0.804, 0.593, 0.87, 1.075, null, 0.74], "hse06_shift_of_the_spectrum_ev": 0.334, "each_cells_refractive_index": [3.887, 4.038, 3.737, 3.658, 3.779, 4.026], "notes_on_the_results": {"why_null": "Values of youngs_modulus_gpa and reuss_lower_bound_on_youngs_modulus_gpa that aren't known to be sound are left out.", "remarks": ["Cell 2 gave no response to a field. As VASP had left it, its gap in r²SCAN is under 0.25 eV, which is too narrow for a finite field.", "HSE06's highest filled and lowest empty levels at Γ may be a defect's.", "HSE06's shift is how much further apart it puts the six levels on each side of the gap, on average, than r²SCAN does.", "Tauc's line is fitted to the cells' mean r²SCAN spectrum of independent electrons, raised by HSE06's shift, where α is 100,000 to 400,000 cm⁻¹.", "The cells that have a spectrum have a mean density of 5.156 g/cm³.", "These cells' mean spectrum absorbs at the index's wavelength (α is about 20,000 cm⁻¹, before any cap), so that figure is the real part.", "The index depends on the place and the shape of its cut. With a linear ramp from 0.2 eV below the cut to 0.2 eV above it, in place of the cap, it would be 3.883."]}, "run_times": ["melt and quench on a learned NEP in LAMMPS, and an anneal on PET-MAD-S 1.6, 6 runs (100 atoms): 1,113 to 1,324 s each on 4 vCPUs (AMD EPYC).", "r²SCAN+rVV10 relaxation in our DFT code, 6 runs (100 atoms): 86 to 217 s each on 8 vCPUs (AMD EPYC, Intel Xeon).", "r²SCAN optical spectrum and HSE06 levels in our DFT code, 6 runs (100 atoms): 107 to 164 s each on 16 vCPUs (AMD EPYC)."]}